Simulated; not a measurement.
{"material": "monolayer SnS on Mg(0001)", "family": "contacts to monolayer semiconductors", "design": {"channel": "SnS", "contact": "Mg", "face": null}, "system": "monolayer SnS on Mg(0001)", "channel": "SnS", "contact": "Mg", "contact_structure": "hcp", "contact_face": "(0001)", "method": "One unstrained sheet on a slab of the contact, relaxed in r²SCAN+rVV10 by our DFT code, with 0.1 eV of Gaussian smearing, from a structure that the learned potential PET-MAD had chosen and relaxed. The free sheet's HSE06 band edges, with spin–orbit shifts from r²SCAN in VASP, are placed by the electrostatic potential at the sheet's innermost atoms. The values are the cells' weighted mean.", "check_against_measurements": {"summary": "Against published spectra of 18 monolayers on clean conductors (such as those of Bruix et al.), hole barriers were 0.20 eV off (root mean square, and 0.64 at worst), and the change from one channel to another 0.13 eV off, while three monolayer transistors' electron barriers (Xing et al. and Liu et al.) were 0.16 to 0.63 eV under the calculated ones. The change from one contact to another is much less sure: in those spectra it was 0.23 eV off, no better than predicting no change (0.20), and in devices, mostly of thicker flakes that were calculated as one sheet, it was 0.34 eV off against 0.42, a gain that rests on one laboratory's series, with only 5 of 14 large calculated changes measured at half their size or more. One more measured contact gave no result, as its relaxation didn't settle. A later comparison, with one spectrum each of MoSSe, WSSe, PtTe₂, phosphorene, arsenene and PbI₂ (such as that of Sakano et al.), was worse: their hole barriers were 0.38 eV off (0.73 for phosphorene), and a change of channel 0.41 eV, against 0.73 for predicting none. Beyond those, only the dichalcogenides of Mo and W, PtSe₂, InSe and GaSe were compared. The other properties, the metallic compounds and most of the other contacts weren't.", "properties": {"electron barrier": {"bar": "missed, with an error of 0.23 eV in a change of contact in spectra, against 0.20 for predicting no change, though it met the bar in devices and, over all the spectra, for a change of channel", "least_change_taken_as_resolved": "0.45 eV"}, "hole barrier": {"bar": "missed, with an error of 0.23 eV in a change of contact in spectra, against 0.20 for predicting no change, though it met the bar in devices and, over all the spectra, for a change of channel", "least_change_taken_as_resolved": "0.45 eV"}}, "failed": {"a barrier's change between two contacts, against spectra": "an error in a change of 0.23 eV, against a bar of 0.40 and 0.20 for predicting no change, though it beat that against devices"}}, "limits": "This is an ideal, clean and static contact to an undoped sheet, unlike a metal that is evaporated straight onto one. The free sheet's edges are moved rigidly, which leaves out the contact's screening of the gap and the mixing of their states. Barriers read from transistors can be far lower. Only pure Fe, Co and Ni have spin, and no charge density wave is looked for, though a contact's free top layer can relax into one. The sheet can shift one thin slab's work function by up to about 0.3 eV.", "definitions": "The electron barrier is the sheet's conduction edge less the Fermi level, and the hole barrier the Fermi level less its valence edge. The spacing is between the two facing planes of atoms. The work of separation parts the two without letting either relax.", "free_sheet": {"structure": "puckered", "lattice_A": [3.959, 4.351], "ionisation_energy_eV": 5.134, "electron_affinity_eV": 2.996}, "values": {"electron_barrier_eV": 0.645, "hole_barrier_eV": 1.493, "work_function_of_slab_underside_eV": 3.879, "vacuum_level_change_on_adding_sheet_eV": -0.017, "rigid_work_of_separation_J_per_m2": 0.539, "spacing_between_outer_planes_A": 2.904}, "cells": [{"contact_thickness": "4 planes", "contact_strains": [0.0145, -0.0267], "area_A2": 155.03, "weight": 0.5, "values": {"electron_barrier_eV": 0.653, "hole_barrier_eV": 1.485, "work_function_of_slab_underside_eV": 3.89, "vacuum_level_change_on_adding_sheet_eV": -0.015, "rigid_work_of_separation_J_per_m2": 0.539, "spacing_between_outer_planes_A": 2.901}, "largest_force_eV_per_A": 0.014, "structure_from_learned_potential": {"cell_A": [[3.959, 8.701, 0.0], [-15.837, 4.351, 0.0], [0.0, 0.0, 27.738]], "symbols": ["Sn", "Sn", "S", "S", "Sn", "Sn", "S", "S", "Sn", "Sn", "S", "S", "Sn", "Sn", "S", "S", "Sn", "Sn", "S", "S", "Sn", "Sn", "S", "S", "Sn", "Sn", "S", "S", "Sn", "Sn", "S", "S", "Sn", "Sn", "S", "S", "Mg", "Mg", "Mg", "Mg", "Mg", "Mg", "Mg", "Mg", "Mg", "Mg", "Mg", "Mg", "Mg", "Mg", "Mg", "Mg", "Mg", "Mg", "Mg", "Mg", "Mg", "Mg", "Mg", "Mg", "Mg", "Mg", "Mg", "Mg", "Mg", "Mg", "Mg", "Mg", "Mg", "Mg", "Mg", "Mg", "Mg", "Mg", "Mg", "Mg", "Mg", "Mg", "Mg", "Mg", "Mg", "Mg", "Mg", "Mg", "Mg", "Mg", "Mg", "Mg", "Mg", "Mg", "Mg", "Mg", "Mg", "Mg", "Mg", "Mg", "Mg", "Mg", "Mg", "Mg", "Mg", "Mg", "Mg", "Mg", "Mg", "Mg", "Mg", "Mg"], "positions_A": [[-8.621, 11.617, 17.727], [-6.604, 13.698, 20.686], [-8.618, 11.998, 20.342], [-6.573, 14.028, 18.082], [-8.615, 15.851, 17.726], [-6.62, 18.06, 20.628], [-8.563, 16.275, 20.289], [-6.604, 18.482, 18.026], [-4.662, 11.5, 17.741], [-2.668, 13.656, 20.604], [-4.623, 11.89, 20.316], [-2.67, 14.066, 17.983], [-4.659, 15.842, 17.728], [-2.699, 18.085, 20.664], [-4.638, 16.293, 20.273], [-2.719, 18.51, 18.066], [-0.692, 11.381, 17.75], [1.248, 13.697, 20.622], [-0.71, 11.89, 20.278], [1.218, 14.106, 18.011], [-0.7, 15.916, 17.734], [1.283, 17.99, 20.705], [-0.748, 16.31, 20.309], [1.289, 18.318, 18.12], [3.266, 7.175, 17.73], [5.233, 9.349, 20.738], [3.281, 7.56, 20.335], [5.236, 9.756, 18.144], [3.257, 11.477, 17.724], [5.244, 13.692, 20.652], [3.222, 11.972, 20.283], [5.274, 14.034, 18.054], [3.259, 15.86, 17.723], [5.233, 17.959, 20.718], [3.268, 16.193, 20.33], [5.24, 18.339, 18.13], [-0.005, -0.077, 14.888], [1.316, 2.824, 14.813], [-1.747, 2.611, 14.795], [-4.834, 2.406, 14.759], [-7.911, 2.143, 14.781], [2.616, 5.746, 14.799], [-0.421, 5.524, 14.786], [-3.478, 5.279, 14.937], [-6.593, 5.039, 15.1], [-9.7, 4.763, 14.917], [-12.774, 4.484, 14.876], [0.877, 8.439, 14.929], [-2.18, 8.2, 14.888], [-5.258, 7.928, 14.828], [-8.364, 7.673, 14.789], [-11.463, 7.416, 14.819], [-7.042, 10.544, 14.87], [-10.146, 10.294, 14.919], [-1.613, 0.806, 12.244], [-0.293, 3.706, 12.244], [-3.373, 3.464, 12.244], [-6.452, 3.223, 12.244], [-9.532, 2.981, 12.244], [1.026, 6.606, 12.244], [-2.053, 6.365, 12.244], [-5.132, 6.123, 12.244], [-8.212, 5.881, 12.244], [-11.291, 5.64, 12.244], [-14.371, 5.398, 12.244], [-0.733, 9.265, 12.244], [-3.813, 9.024, 12.244], [-6.892, 8.782, 12.244], [-9.972, 8.54, 12.244], [-13.051, 8.298, 12.244], [-8.652, 11.44, 12.244], [-11.731, 11.199, 12.244], [0.0, 0.0, 9.63], [1.32, 2.9, 9.63], [-1.76, 2.659, 9.63], [-4.839, 2.417, 9.63], [-7.919, 2.175, 9.63], [2.64, 5.801, 9.63], [-0.44, 5.559, 9.63], [-3.519, 5.317, 9.63], [-6.599, 5.076, 9.63], [-9.678, 4.834, 9.63], [-12.758, 4.592, 9.63], [0.88, 8.46, 9.63], [-2.2, 8.218, 9.63], [-5.279, 7.976, 9.63], [-8.359, 7.734, 9.63], [-11.438, 7.493, 9.63], [-7.039, 10.635, 9.63], [-10.118, 10.393, 9.63], [-1.613, 0.806, 7.0], [-0.293, 3.706, 7.0], [-3.373, 3.464, 7.0], [-6.452, 3.223, 7.0], [-9.532, 2.981, 7.0], [1.026, 6.606, 7.0], [-2.053, 6.365, 7.0], [-5.132, 6.123, 7.0], [-8.212, 5.881, 7.0], [-11.291, 5.64, 7.0], [-14.371, 5.398, 7.0], [-0.733, 9.265, 7.0], [-3.813, 9.024, 7.0], [-6.892, 8.782, 7.0], [-9.972, 8.54, 7.0], [-13.051, 8.298, 7.0], [-8.652, 11.44, 7.0], [-11.731, 11.199, 7.0]]}, "structure_after_dft": {"cell_A": [[3.959, 8.701, 0.0], [-15.837, 4.351, 0.0], [0.0, 0.0, 27.738]], "symbols": ["Sn", "Sn", "S", "S", "Sn", "Sn", "S", "S", "Sn", "Sn", "S", "S", "Sn", "Sn", "S", "S", "Sn", "Sn", "S", "S", "Sn", "Sn", "S", "S", "Sn", "Sn", "S", "S", "Sn", "Sn", "S", "S", "Sn", "Sn", "S", "S", "Mg", "Mg", "Mg", "Mg", "Mg", "Mg", "Mg", "Mg", "Mg", "Mg", "Mg", "Mg", "Mg", "Mg", "Mg", "Mg", "Mg", "Mg", "Mg", "Mg", "Mg", "Mg", "Mg", "Mg", "Mg", "Mg", "Mg", "Mg", "Mg", "Mg", "Mg", "Mg", "Mg", "Mg", "Mg", "Mg", "Mg", "Mg", "Mg", "Mg", "Mg", "Mg", "Mg", "Mg", "Mg", "Mg", "Mg", "Mg", "Mg", "Mg", "Mg", "Mg", "Mg", "Mg", "Mg", "Mg", "Mg", "Mg", "Mg", "Mg", "Mg", "Mg", "Mg", "Mg", "Mg", "Mg", "Mg", "Mg", "Mg", "Mg", "Mg", "Mg"], "positions_A": [[-8.624, 11.664, 17.775], [-6.585, 13.705, 20.663], [-8.613, 12.017, 20.395], [-6.544, 14.011, 18.031], [-8.586, 15.886, 17.736], [-6.603, 18.056, 20.602], [-8.554, 16.278, 20.308], [-6.605, 18.502, 17.982], [-4.642, 11.52, 17.778], [-2.669, 13.647, 20.622], [-4.625, 11.885, 20.37], [-2.667, 14.04, 17.973], [-4.635, 15.838, 17.704], [-2.7, 18.081, 20.633], [-4.632, 16.297, 20.265], [-2.723, 18.544, 18.023], [-0.717, 11.369, 17.77], [1.231, 13.704, 20.59], [-0.714, 11.891, 20.31], [1.204, 14.118, 17.954], [-0.732, 15.932, 17.728], [1.277, 17.956, 20.706], [-0.759, 16.294, 20.329], [1.291, 18.289, 18.117], [3.262, 7.208, 17.758], [5.24, 9.384, 20.71], [3.297, 7.567, 20.374], [5.24, 9.792, 18.1], [3.22, 11.49, 17.759], [5.25, 13.692, 20.616], [3.217, 11.98, 20.318], [5.279, 14.035, 18.005], [3.252, 15.897, 17.752], [5.233, 17.945, 20.72], [3.268, 16.167, 20.38], [5.231, 18.326, 18.125], [-0.01, -0.076, 14.855], [1.316, 2.816, 14.782], [-1.737, 2.617, 14.765], [-4.825, 2.428, 14.733], [-7.906, 2.161, 14.762], [2.599, 5.737, 14.791], [-0.412, 5.529, 14.766], [-3.449, 5.284, 15.005], [-6.592, 5.046, 15.147], [-9.716, 4.776, 14.931], [-12.778, 4.475, 14.833], [0.879, 8.459, 14.9], [-2.174, 8.225, 14.852], [-5.247, 7.928, 14.779], [-8.371, 7.673, 14.745], [-11.476, 7.415, 14.77], [-7.03, 10.528, 14.905], [-10.166, 10.272, 14.975], [-1.613, 0.806, 12.228], [-0.293, 3.706, 12.228], [-3.373, 3.464, 12.228], [-6.452, 3.223, 12.228], [-9.532, 2.981, 12.228], [1.026, 6.606, 12.228], [-2.053, 6.365, 12.228], [-5.132, 6.123, 12.228], [-8.212, 5.881, 12.228], [-11.291, 5.64, 12.228], [-14.371, 5.398, 12.228], [-0.733, 9.265, 12.228], [-3.813, 9.024, 12.228], [-6.892, 8.782, 12.228], [-9.972, 8.54, 12.228], [-13.051, 8.298, 12.228], [-8.652, 11.44, 12.228], [-11.731, 11.199, 12.228], [0.0, 0.0, 9.648], [1.32, 2.9, 9.648], [-1.76, 2.659, 9.648], [-4.839, 2.417, 9.648], [-7.919, 2.175, 9.648], [2.64, 5.801, 9.648], [-0.44, 5.559, 9.648], [-3.519, 5.317, 9.648], [-6.599, 5.076, 9.648], [-9.678, 4.834, 9.648], [-12.758, 4.592, 9.648], [0.88, 8.46, 9.648], [-2.2, 8.218, 9.648], [-5.279, 7.976, 9.648], [-8.359, 7.734, 9.648], [-11.438, 7.493, 9.648], [-7.039, 10.635, 9.648], [-10.118, 10.393, 9.648], [-1.613, 0.806, 7.024], [-0.293, 3.706, 7.024], [-3.373, 3.464, 7.024], [-6.452, 3.223, 7.024], [-9.532, 2.981, 7.024], [1.026, 6.606, 7.024], [-2.053, 6.365, 7.024], [-5.132, 6.123, 7.024], [-8.212, 5.881, 7.024], [-11.291, 5.64, 7.024], [-14.371, 5.398, 7.024], [-0.733, 9.265, 7.024], [-3.813, 9.024, 7.024], [-6.892, 8.782, 7.024], [-9.972, 8.54, 7.024], [-13.051, 8.298, 7.024], [-8.652, 11.44, 7.024], [-11.731, 11.199, 7.024]]}}, {"contact_thickness": "5 planes", "contact_strains": [0.0145, -0.0267], "area_A2": 155.03, "weight": 0.5, "values": {"electron_barrier_eV": 0.637, "hole_barrier_eV": 1.5, "work_function_of_slab_underside_eV": 3.869, "vacuum_level_change_on_adding_sheet_eV": -0.018, "rigid_work_of_separation_J_per_m2": 0.539, "spacing_between_outer_planes_A": 2.907}, "largest_force_eV_per_A": 0.018, "structure_from_learned_potential": {"cell_A": [[3.959, 8.701, 0.0], [-15.837, 4.351, 0.0], [0.0, 0.0, 30.343]], "symbols": ["Sn", "Sn", "S", "S", "Sn", "Sn", "S", "S", "Sn", "Sn", "S", "S", "Sn", "Sn", "S", "S", "Sn", "Sn", "S", "S", "Sn", "Sn", "S", "S", "Sn", "Sn", "S", "S", "Sn", "Sn", "S", "S", "Sn", "Sn", "S", "S", "Mg", "Mg", "Mg", "Mg", "Mg", "Mg", "Mg", "Mg", "Mg", "Mg", "Mg", "Mg", "Mg", "Mg", "Mg", "Mg", "Mg", "Mg", "Mg", "Mg", "Mg", "Mg", "Mg", "Mg", "Mg", "Mg", "Mg", "Mg", "Mg", "Mg", "Mg", "Mg", "Mg", "Mg", "Mg", "Mg", "Mg", "Mg", "Mg", "Mg", "Mg", "Mg", "Mg", "Mg", "Mg", "Mg", "Mg", "Mg", "Mg", "Mg", "Mg", "Mg", "Mg", "Mg", "Mg", "Mg", "Mg", "Mg", "Mg", "Mg", "Mg", "Mg", "Mg", "Mg", "Mg", "Mg", "Mg", "Mg", "Mg", "Mg", "Mg", "Mg", "Mg", "Mg", "Mg", "Mg", "Mg", "Mg", "Mg", "Mg", "Mg", "Mg", "Mg", "Mg", "Mg", "Mg", "Mg", "Mg", "Mg", "Mg"], "positions_A": [[-15.539, 11.363, 20.33], [-13.564, 13.519, 23.343], [-15.52, 11.745, 22.934], [-13.562, 13.923, 20.75], [-15.541, 15.656, 20.321], [-13.551, 17.868, 23.248], [-15.565, 16.145, 22.886], [-13.52, 18.215, 20.65], [-11.586, 11.426, 20.328], [-9.574, 13.498, 23.286], [-11.586, 11.804, 22.945], [-9.542, 13.837, 20.681], [-11.583, 15.656, 20.327], [-9.589, 17.879, 23.213], [-11.53, 16.096, 22.883], [-9.579, 18.31, 20.605], [-7.628, 11.3, 20.35], [-5.641, 13.469, 23.223], [-7.596, 11.696, 22.922], [-5.642, 13.875, 20.602], [-7.619, 15.644, 20.334], [-5.667, 17.888, 23.264], [-7.614, 16.109, 22.875], [-5.69, 18.31, 20.667], [-3.665, 6.979, 20.321], [-1.688, 9.094, 23.325], [-3.649, 7.325, 22.925], [-1.685, 9.481, 20.741], [-3.654, 11.228, 20.361], [-1.703, 13.518, 23.242], [-3.674, 11.719, 22.9], [-1.739, 13.913, 20.633], [-3.662, 15.718, 20.336], [-1.684, 17.805, 23.306], [-3.712, 16.115, 22.909], [-1.677, 18.142, 20.725], [-0.013, -0.103, 17.471], [1.3, 2.828, 17.409], [-1.764, 2.58, 17.414], [-4.826, 2.362, 17.404], [-7.908, 2.166, 17.363], [2.617, 5.7, 17.554], [-0.466, 5.497, 17.419], [-3.504, 5.28, 17.386], [-6.553, 5.04, 17.515], [-9.659, 4.807, 17.687], [-12.771, 4.534, 17.55], [0.877, 8.377, 17.478], [-2.202, 8.19, 17.513], [-5.258, 7.962, 17.486], [-8.33, 7.695, 17.432], [-11.433, 7.44, 17.385], [-7.024, 10.615, 17.376], [-10.114, 10.312, 17.464], [-1.613, 0.806, 14.846], [-0.293, 3.706, 14.846], [-3.373, 3.464, 14.846], [-6.452, 3.223, 14.846], [-9.532, 2.981, 14.846], [1.026, 6.606, 14.846], [-2.053, 6.365, 14.846], [-5.132, 6.123, 14.846], [-8.212, 5.881, 14.846], [-11.291, 5.64, 14.846], [-14.371, 5.398, 14.846], [-0.733, 9.265, 14.846], [-3.813, 9.024, 14.846], [-6.892, 8.782, 14.846], [-9.972, 8.54, 14.846], [-13.051, 8.298, 14.846], [-8.652, 11.44, 14.846], [-11.731, 11.199, 14.846], [0.0, 0.0, 12.238], [1.32, 2.9, 12.238], [-1.76, 2.659, 12.238], [-4.839, 2.417, 12.238], [-7.919, 2.175, 12.238], [2.64, 5.801, 12.238], [-0.44, 5.559, 12.238], [-3.519, 5.317, 12.238], [-6.599, 5.076, 12.238], [-9.678, 4.834, 12.238], [-12.758, 4.592, 12.238], [0.88, 8.46, 12.238], [-2.2, 8.218, 12.238], [-5.279, 7.976, 12.238], [-8.359, 7.734, 12.238], [-11.438, 7.493, 12.238], [-7.039, 10.635, 12.238], [-10.118, 10.393, 12.238], [-1.613, 0.806, 9.627], [-0.293, 3.706, 9.627], [-3.373, 3.464, 9.627], [-6.452, 3.223, 9.627], [-9.532, 2.981, 9.627], [1.026, 6.606, 9.627], [-2.053, 6.365, 9.627], [-5.132, 6.123, 9.627], [-8.212, 5.881, 9.627], [-11.291, 5.64, 9.627], [-14.371, 5.398, 9.627], [-0.733, 9.265, 9.627], [-3.813, 9.024, 9.627], [-6.892, 8.782, 9.627], [-9.972, 8.54, 9.627], [-13.051, 8.298, 9.627], [-8.652, 11.44, 9.627], [-11.731, 11.199, 9.627], [0.0, 0.0, 7.0], [1.32, 2.9, 7.0], [-1.76, 2.659, 7.0], [-4.839, 2.417, 7.0], [-7.919, 2.175, 7.0], [2.64, 5.801, 7.0], [-0.44, 5.559, 7.0], [-3.519, 5.317, 7.0], [-6.599, 5.076, 7.0], [-9.678, 4.834, 7.0], [-12.758, 4.592, 7.0], [0.88, 8.46, 7.0], [-2.2, 8.218, 7.0], [-5.279, 7.976, 7.0], [-8.359, 7.734, 7.0], [-11.438, 7.493, 7.0], [-7.039, 10.635, 7.0], [-10.118, 10.393, 7.0]]}, "structure_after_dft": {"cell_A": [[3.959, 8.701, 0.0], [-15.837, 4.351, 0.0], [0.0, 0.0, 30.343]], "symbols": ["Sn", "Sn", "S", "S", "Sn", "Sn", "S", "S", "Sn", "Sn", "S", "S", "Sn", "Sn", "S", "S", "Sn", "Sn", "S", "S", "Sn", "Sn", "S", "S", "Sn", "Sn", "S", "S", "Sn", "Sn", "S", "S", "Sn", "Sn", "S", "S", "Mg", "Mg", "Mg", "Mg", "Mg", "Mg", "Mg", "Mg", "Mg", "Mg", "Mg", "Mg", "Mg", "Mg", "Mg", "Mg", "Mg", "Mg", "Mg", "Mg", "Mg", "Mg", "Mg", "Mg", "Mg", "Mg", "Mg", "Mg", "Mg", "Mg", "Mg", "Mg", "Mg", "Mg", "Mg", "Mg", "Mg", "Mg", "Mg", "Mg", "Mg", "Mg", "Mg", "Mg", "Mg", "Mg", "Mg", "Mg", "Mg", "Mg", "Mg", "Mg", "Mg", "Mg", "Mg", "Mg", "Mg", "Mg", "Mg", "Mg", "Mg", "Mg", "Mg", "Mg", "Mg", "Mg", "Mg", "Mg", "Mg", "Mg", "Mg", "Mg", "Mg", "Mg", "Mg", "Mg", "Mg", "Mg", "Mg", "Mg", "Mg", "Mg", "Mg", "Mg", "Mg", "Mg", "Mg", "Mg", "Mg", "Mg"], "positions_A": [[-15.54, 11.386, 20.341], [-13.559, 13.557, 23.294], [-15.507, 11.75, 22.954], [-13.558, 13.967, 20.687], [-15.574, 15.682, 20.356], [-13.542, 17.866, 23.199], [-15.573, 16.156, 22.921], [-13.51, 18.204, 20.584], [-11.588, 11.476, 20.358], [-9.555, 13.503, 23.247], [-11.584, 11.822, 22.979], [-9.513, 13.808, 20.617], [-11.55, 15.698, 20.326], [-9.572, 17.873, 23.181], [-11.515, 16.09, 22.896], [-9.58, 18.325, 20.553], [-7.614, 11.318, 20.368], [-5.646, 13.458, 23.211], [-7.596, 11.681, 22.958], [-5.644, 13.849, 20.566], [-7.607, 15.64, 20.297], [-5.672, 17.889, 23.221], [-7.612, 16.11, 22.856], [-5.698, 18.342, 20.614], [-3.672, 7.013, 20.336], [-1.691, 9.076, 23.303], [-3.647, 7.286, 22.961], [-1.693, 9.473, 20.714], [-3.689, 11.201, 20.369], [-1.73, 13.529, 23.189], [-3.683, 11.716, 22.912], [-1.754, 13.93, 20.558], [-3.698, 15.736, 20.319], [-1.693, 17.764, 23.292], [-3.729, 16.099, 22.922], [-1.675, 18.094, 20.706], [-0.024, -0.114, 17.423], [1.276, 2.82, 17.346], [-1.775, 2.564, 17.369], [-4.828, 2.367, 17.358], [-7.913, 2.183, 17.322], [2.594, 5.676, 17.597], [-0.498, 5.479, 17.405], [-3.513, 5.281, 17.348], [-6.539, 5.049, 17.542], [-9.664, 4.816, 17.723], [-12.794, 4.545, 17.54], [0.861, 8.374, 17.432], [-2.215, 8.204, 17.461], [-5.264, 7.986, 17.431], [-8.327, 7.698, 17.367], [-11.446, 7.437, 17.326], [-7.029, 10.631, 17.34], [-10.104, 10.298, 17.476], [-1.613, 0.806, 14.821], [-0.293, 3.706, 14.821], [-3.373, 3.464, 14.821], [-6.452, 3.223, 14.821], [-9.532, 2.981, 14.821], [1.026, 6.606, 14.821], [-2.053, 6.365, 14.821], [-5.132, 6.123, 14.821], [-8.212, 5.881, 14.821], [-11.291, 5.64, 14.821], [-14.371, 5.398, 14.821], [-0.733, 9.265, 14.821], [-3.813, 9.024, 14.821], [-6.892, 8.782, 14.821], [-9.972, 8.54, 14.821], [-13.051, 8.298, 14.821], [-8.652, 11.44, 14.821], [-11.731, 11.199, 14.821], [0.0, 0.0, 12.244], [1.32, 2.9, 12.244], [-1.76, 2.659, 12.244], [-4.839, 2.417, 12.244], [-7.919, 2.175, 12.244], [2.64, 5.801, 12.244], [-0.44, 5.559, 12.244], [-3.519, 5.317, 12.244], [-6.599, 5.076, 12.244], [-9.678, 4.834, 12.244], [-12.758, 4.592, 12.244], [0.88, 8.46, 12.244], [-2.2, 8.218, 12.244], [-5.279, 7.976, 12.244], [-8.359, 7.734, 12.244], [-11.438, 7.493, 12.244], [-7.039, 10.635, 12.244], [-10.118, 10.393, 12.244], [-1.613, 0.806, 9.667], [-0.293, 3.706, 9.667], [-3.373, 3.464, 9.667], [-6.452, 3.223, 9.667], [-9.532, 2.981, 9.667], [1.026, 6.606, 9.667], [-2.053, 6.365, 9.667], [-5.132, 6.123, 9.667], [-8.212, 5.881, 9.667], [-11.291, 5.64, 9.667], [-14.371, 5.398, 9.667], [-0.733, 9.265, 9.667], [-3.813, 9.024, 9.667], [-6.892, 8.782, 9.667], [-9.972, 8.54, 9.667], [-13.051, 8.298, 9.667], [-8.652, 11.44, 9.667], [-11.731, 11.199, 9.667], [0.0, 0.0, 7.054], [1.32, 2.9, 7.054], [-1.76, 2.659, 7.054], [-4.839, 2.417, 7.054], [-7.919, 2.175, 7.054], [2.64, 5.801, 7.054], [-0.44, 5.559, 7.054], [-3.519, 5.317, 7.054], [-6.599, 5.076, 7.054], [-9.678, 4.834, 7.054], [-12.758, 4.592, 7.054], [0.88, 8.46, 7.054], [-2.2, 8.218, 7.054], [-5.279, 7.976, 7.054], [-8.359, 7.734, 7.054], [-11.438, 7.493, 7.054], [-7.039, 10.635, 7.054], [-10.118, 10.393, 7.054]]}}], "run_times": ["starting structure from the learned potential PET-MAD, 2 runs (108 to 126 atoms): 42 s each on 16 vCPUs (AMD EPYC).", "r²SCAN+rVV10 relaxation in our DFT code, 2 runs (108 to 126 atoms): 366 to 489 s each on 60 vCPUs (Intel Xeon).", "r²SCAN+rVV10 single point in our DFT code, 2 runs (108 to 126 atoms): 101 to 324 s each on 60 vCPUs (AMD EPYC, Intel Xeon).", "r²SCAN+rVV10 single points on the whole and its two parts in our DFT code, 2 runs (108 to 126 atoms): 171 to 187 s each on 60 vCPUs (AMD EPYC, Intel Xeon)."]}